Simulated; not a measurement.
{"formula": "TlCdBrCl2", "space_group": "Cmcm", "property": "refractive index and optical absorption", "method": {"name": "r²SCAN+rVV10 by independent particles, moved to HSE06's gap, without excitons, local fields, phonons or spin–orbit coupling", "program": "dft", "known_error": "In our tests on 54 crystals with direct gaps over 1.2 eV, it missed the refractive index measured below the gap by 3% on average, while Abbe numbers were about a quarter too high, and absorption near the edge was often only half the measured."}, "notes": ["If p, d or f levels of Tl form a band edge, spin–orbit coupling mixes them, which can brighten a weak or forbidden transition, though not one that parity forbids, and can shrink the spread between polarisations.", "The onsets share the error of HSE06's gap. In our tests on 150 semiconductors to which it gave 1 to 4 eV, HSE06 missed the measured gap by 0.3 eV on average, and was up to about 1 eV too narrow in ionic ones.", "In our tests on five halides of Tl or Pb, HSE06's gap with the coupling was 0.4 to 1.0 eV narrower than the measured one.", "Coordinates of k are in the reciprocal axes of the conventional cell.", "The remaining notes are on the crystal's structure and ground state.", "Without spin–orbit coupling, the gap in r²SCAN+rVV10 of a halide of Tl or Pb is typically about 10% too narrow."], "structure": {"cell": {"a": 4.149, "b": 16.849, "c": 8.356}, "sites": [["Tl", "4c", 0, 0.2919, 0.25], ["Cd", "4a", 0, 0, 0], ["Br", "4c", 0, 0.4966, 0.25], ["Cl", "8f", 0, 0.1449, 0.0063]], "relaxed_in": "r²SCAN+rVV10", "starting_structure": "a calculated one from the Alexandria database"}, "values": {"refractive_index_at_long_wavelengths": 2.0, "electronic_permittivity": 4.0, "refractive_index_at_589_nm": 2.06, "refractive_index_at_589_nm_by_polarisation": {"along a": 2.03, "along b": 2.08, "along c": 2.08}, "birefringence_at_long_wavelengths": 0.045, "birefringence_at_589_nm": 0.049, "abbe_number": 21, "onset_of_direct_absorption_at_1_per_μm_eV": 4.03, "onset_above_band_gap_eV": 0.41, "onset_of_direct_absorption_at_10_per_μm_eV": 4.21, "direct_absorption_at_589_nm_per_μm": 0, "efficiency_of_an_ideal_solar_cell_0.5_μm_thick_by_direct_absorption_percent": 0.1}, "ground_state": {"method": "r²SCAN+rVV10", "program": "dft", "energy_above_hull_meV_per_atom": 84, "magnetic_order": "none"}, "notes_on_the_results": {"notes": ["Every transition is moved up by 0.60 eV, which makes the least direct gap 3.79 eV, as in HSE06. The band gap in HSE06 is 3.62 eV, and without phonons nothing is absorbed between the two.", "The transition across r²SCAN+rVV10's least direct gap, at a point near k = (0, 0.5, 0), is forbidden or nearly so: its Kane energy 2|p|²/m is under 0.01 eV. The first transition at that point whose mean Kane energy is 1 eV or more lies 0.56 eV higher.", "Some polarisation reaches 1 per μm at 3.81 eV, and at 4.18 eV all of them do, a spread of 0.37 eV. By axis, it is first reached at 4.18 eV along a, 3.81 eV along b and 4.05 eV along c. In between, the strongest absorption falls back to 0.78 per μm, at 3.95 eV.", "Up to 11 eV, the mean ε₂, smoothed by 0.1 eV, has peaks of 1.5 at 4.4 eV and 7.6 at 7.4 eV."]}, "run_times": {"this_property": ["HSE06 single point with band energies (10 atoms, 36 k-points, bands at 9 k-points): 36 s on 16 vCPUs (Intel Xeon).", "r²SCAN+rVV10 single point with independent-particle optics (10 atoms, 80 k-points, 106 bands, k·p interpolation between the k-points): 98 s on 4 vCPUs (Intel Xeon).", "r²SCAN+rVV10 single point with independent-particle optics (10 atoms, 80 k-points, 1 k-point for the optics, 23 empty bands): 35 s on 4 vCPUs (Intel Xeon).", "Together these used 18 vCPU-minutes."]}}